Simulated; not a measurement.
{"material": "amorphous SiO₂/largely crystalline HfO₂ with an oxide layer of 75% P and 25% Ge", "family": "dipole layers between amorphous silica and largely crystalline hafnia", "design": {"dopant": "P", "codopant": "Ge", "share": 25}, "added_cations_1e14_per_cm2": {"Ge": 1.81, "P": 5.44}, "method": "Learned potentials made this structure. NEP89 quenched the two films, and PET-MAD relaxed them, and then, with every mass set to 25 u, melted the middle of the stack at 5000 K, held it at 3200 K for 4.5 ps, cooled it to 1400 K in 9 ps and then to 100 K, and relaxed it. r²SCAN at 500 eV (PAW, Γ point, dipole correction) then relaxed it for up to 12 steps, towards 0.12 eV/Å. Atoms tagged 0 stayed where the potentials put them, and those tagged 2 moved as one body. The undoped stacks' and crystalline oxides' values were calculated beforehand in the DFT code, with the same PAW files. A threshold shift is the vacuum step of a blank, which is the same stack with a layer of HfO₂, less this stack's. In trials with P alone, no chain of bonds joined the silica to the hafnia in 3 of 16 cells. The shift of such a cell is that of two separate faces with the oxide between them, and not of a bonded gate stack.", "check_against_measurements": "This method missed its check: for six elements, differences between mean shifts were 0.32 V off, where 0.25 was allowed and predicting no change gives 0.44. That supports a large change's direction, and not its size. The other quantities are unchecked. No measured shift was compared for Ge. No measured shift was compared for P.", "limits": "There is no silicon channel, gate metal or fixed charge, and the layer was put at the interface by hand. The potentials have no explicit long-range electrostatics. PET-MAD's energies favour large dipoles more than r²SCAN's do, so it probably exaggerates differences between layers. The slab's free faces can set its gap. The melt's height is fixed by an assumed volume for each oxide, which the added thickness mostly repeats.", "note": "This is one small glass. Its step scatters from glass to glass by 0.6 to 1.2 V, depending on the layer, so only the mean of many is a prediction. A state's shares are as the DFT code divides it among the atoms, and another division would give other shares.", "zero_of_the_shifts": "The blank only adds HfO₂ to HfO₂, which should shift nothing, yet its vacuum step lies 0.26 ± 0.05 V from that of the stack with no layer, for an unknown cause. So the zero of these shifts is unsure by about that much, and those from the blank were mostly more negative than the measured ones. This layer's mean shift is negative from the blank and positive from the stack with no layer, so the calculation doesn't show which way it moves a threshold.", "threshold_shift_of_all_cells_V": {"mean": -0.185, "standard_error": 0.107, "cells": 119, "mean_from_the_stack_with_no_layer": 0.08}, "r2SCAN": {"vacuum_step_hafnia_less_silica_eV": -0.738, "slab_gap_eV": 4.092, "highest_filled_state_shares": {"O": 0.94, "Si": 0.0, "Hf": 0.06, "P": 0.0, "Ge": 0.0}, "lowest_empty_state_shares": {"O": 0.4, "Si": 0.0, "Hf": 0.55, "P": 0.01, "Ge": 0.04}, "threshold_shift_V": -0.552, "largest_force_left_eV_per_angstrom": 0.101, "dopants": {"Ge": {"effective_coordination_number": 4.3, "oxygen_bond_angstrom": 1.789, "share_of_its_oxygens_on_Si": 0.0, "share_of_its_oxygens_on_Hf": 0.67}, "P": {"effective_coordination_number": 3.94, "oxygen_bond_angstrom": 1.536, "share_of_its_oxygens_on_Si": 0.35, "share_of_its_oxygens_on_Hf": 0.43}}, "Si_O_Si_bridges": 43, "oxygens_on_one_Si": 11, "O_O_bonds": 0}, "structure_from_the_learned_potentials": {"cell_angstrom": [10.5, 10.5, 30.0], "elements": "O O O Si O Si Si Si Si O O O Si O O Si O O Si O Si O O Si O Si O Si O Si O O O O O Si O O Si O Si O O O O O O Si O O O O O O O Si O Si Si Si Si O Si O O O O O Si O O O O Hf O Hf Hf O O O O O O O O O Hf Hf O O O Hf O Hf O O O O Hf O Hf O O O Hf O Hf Hf O O O O Hf Hf Hf O Hf Hf O Hf O O O Hf Hf Hf O O O Hf O Hf O O O O O O O O Hf O O O P O P O O P Ge O O O O O O O O Ge O O O P O P O O O O P", "tags": "101001111001011111000011000010001111110101010010000100011110101101010100221221221222211121211122222122112111212212211112111122121221112121111222111111111111111111111111111", "positions_angstrom": [[3.175, 5.123, 9.871], [8.64, 5.703, 7.535], [2.29, 9.833, 9.206], [5.654, 4.928, 6.725], [6.681, 10.021, 8.834], [6.092, 1.02, 9.118], [8.082, 1.478, 13.102], [3.77, 6.243, 10.822], [1.686, 4.848, 9.28], [6.353, 4.644, 8.171], [8.553, 8.902, 7.416], [0.444, 2.436, 12.122], [1.719, 0.686, 8.516], [6.8, 1.008, 13.999], [1.121, 3.986, 17.387], [9.744, 9.952, 11.345], [4.791, 1.144, 10.058], [0.759, 10.496, 11.531], [2.967, 1.622, 5.947], [2.766, 3.223, 5.636], [8.082, 9.222, 8.914], [2.188, 3.916, 8.004], [9.622, 7.422, 14.453], [1.37, 1.476, 11.218], [8.873, 7.211, 5.388], [7.969, 4.474, 8.382], [9.904, 9.843, 5.376], [2.728, 4.519, 6.589], [9.071, 1.58, 14.395], [0.227, 0.651, 5.917], [0.451, 7.987, 6.757], [4.494, 1.259, 5.453], [8.05, 6.406, 12.812], [9.299, 9.831, 9.785], [8.082, 4.273, 9.995], [3.137, 8.464, 9.235], [1.17, 1.696, 9.63], [7.412, 7.919, 9.716], [8.563, 2.838, 5.994], [2.875, 1.954, 11.463], [8.208, 5.837, 5.964], [7.342, 1.776, 9.855], [2.876, 1.287, 7.541], [7.792, 2.831, 12.272], [8.455, 3.114, 7.608], [5.592, 3.574, 5.86], [0.397, 6.065, 18.624], [9.53, 8.482, 6.203], [0.432, 0.506, 7.532], [6.58, 5.996, 5.917], [1.726, 0.815, 5.254], [2.864, 7.584, 10.595], [4.114, 5.325, 6.851], [0.811, 6.047, 8.543], [7.326, 1.817, 5.578], [8.743, 7.806, 13.159], [5.79, 8.613, 11.797], [4.501, 2.152, 11.404], [5.884, 7.945, 10.25], [1.43, 6.865, 7.291], [7.201, 3.116, 10.764], [1.761, 5.754, 6.14], [0.713, 4.025, 12.228], [0.874, 4.485, 10.655], [8.563, 4.352, 5.308], [5.334, 6.448, 10.471], [5.712, 1.647, 7.692], [4.748, 8.66, 9.316], [5.797, 2.002, 6.121], [9.614, 8.502, 12.01], [2.737, 7.598, 7.922], [9.898, 2.016, 5.613], [8.265, 3.022, 22.932], [9.739, 10.021, 24.317], [0.649, 3.043, 20.026], [9.741, 3.022, 24.317], [1.902, 8.271, 23.214], [5.311, 5.856, 20.091], [0.535, 4.77, 24.684], [3.015, 6.521, 22.929], [5.104, 0.547, 19.066], [5.736, 6.523, 22.735], [8.594, 1.273, 24.745], [3.343, 4.772, 24.743], [8.263, 6.525, 22.933], [2.034, 4.306, 13.212], [2.679, 3.026, 20.42], [0.208, 6.623, 20.579], [0.534, 8.272, 24.687], [3.974, 9.034, 20.517], [5.735, 10.022, 22.736], [2.905, 0.031, 19.336], [9.357, 4.023, 18.283], [7.536, 7.864, 19.307], [0.488, 3.021, 22.729], [5.783, 1.271, 24.692], [3.017, 3.022, 22.928], [8.594, 8.274, 24.746], [4.489, 3.02, 24.319], [0.774, 0.091, 19.16], [7.152, 1.273, 23.221], [3.342, 1.272, 24.742], [6.694, 3.381, 18.631], [2.584, 1.149, 21.088], [7.154, 4.772, 23.219], [6.908, 1.161, 20.877], [3.607, 6.805, 20.634], [9.606, 10.381, 20.282], [0.486, 10.02, 22.73], [2.413, 5.077, 20.951], [0.486, 6.522, 22.73], [8.595, 4.774, 24.744], [6.972, 1.337, 18.727], [7.15, 8.273, 23.222], [1.904, 4.77, 23.214], [6.786, 8.278, 21.088], [8.953, 5.544, 14.438], [0.51, 2.152, 18.267], [7.103, 5.819, 15.369], [4.486, 10.021, 24.32], [9.416, 8.166, 20.229], [7.458, 8.799, 13.621], [9.815, 5.006, 21.117], [5.742, 9.951, 20.694], [1.903, 1.272, 23.213], [9.739, 6.522, 24.316], [7.864, 6.255, 18.322], [5.783, 4.771, 24.689], [5.168, 9.619, 14.02], [4.486, 6.52, 24.319], [5.738, 3.021, 22.735], [9.264, 3.141, 20.883], [3.977, 5.088, 14.688], [9.812, 5.541, 16.401], [3.341, 8.272, 24.741], [1.806, 7.809, 21.003], [0.534, 1.272, 24.684], [7.774, 9.891, 19.111], [10.099, 1.777, 16.499], [7.37, 4.288, 21.035], [7.403, 4.754, 17.202], [3.014, 10.022, 22.929], [8.263, 10.023, 22.932], [5.782, 8.272, 24.694], [8.754, 2.041, 15.858], [9.057, 1.636, 19.168], [5.268, 0.737, 13.962], [3.46, 7.003, 18.62], [8.668, 0.394, 12.101], [5.976, 8.474, 13.333], [5.291, 6.08, 15.522], [7.641, 1.38, 16.692], [4.475, 7.522, 16.312], [3.424, 9.295, 17.741], [5.602, 3.33, 10.907], [9.579, 1.267, 21.584], [5.445, 7.194, 13.904], [4.489, 1.312, 15.039], [5.446, 5.075, 16.976], [5.93, 4.24, 20.079], [4.587, 3.196, 20.216], [10.06, 4.634, 13.106], [4.324, 3.386, 12.873], [4.265, 8.01, 17.775], [8.333, 3.521, 15.665], [10.464, 4.951, 17.661], [2.546, 1.917, 18.605], [4.984, 0.986, 12.474], [5.668, 8.262, 18.405], [3.706, 5.84, 12.382], [3.554, 4.592, 13.296]]}, "structure_after_r2SCAN": {"cell_angstrom": [10.5, 10.5, 30.0], "elements": "O O O Si O Si Si Si Si O O O Si O O Si O O Si O Si O O Si O Si O Si O Si O O O O O Si O O Si O Si O O O O O O Si O O O O O O O Si O Si Si Si Si O Si O O O O O Si O O O O Hf O Hf Hf O O O O O O O O O Hf Hf O O O Hf O Hf O O O O Hf O Hf O O O Hf O Hf Hf O O O O Hf Hf Hf O Hf Hf O Hf O O O Hf Hf Hf O O O Hf O Hf O O O O O O O O Hf O O O P O P O O P Ge O O O O O O O O Ge O O O P O P O O O O P", "tags": "101001111001011111000011000010001111110101010010000100011110101101010100221221221222211121211122222122112111212212211112111122121221112121111222111111111111111111111111111", "positions_angstrom": [[3.196, 5.137, 9.84], [8.64, 5.703, 7.535], [2.297, 9.83, 9.198], [5.654, 4.928, 6.725], [6.681, 10.021, 8.834], [6.109, 1.023, 9.114], [8.164, 1.459, 13.082], [3.803, 6.239, 10.805], [1.701, 4.852, 9.274], [6.353, 4.644, 8.171], [8.553, 8.902, 7.416], [0.512, 2.405, 12.131], [1.719, 0.686, 8.516], [6.914, 0.961, 14.006], [1.292, 4.074, 17.274], [9.788, 9.933, 11.3], [4.816, 1.127, 10.059], [0.806, 10.458, 11.508], [2.967, 1.622, 5.947], [2.766, 3.223, 5.636], [8.082, 9.222, 8.914], [2.188, 3.916, 8.004], [9.692, 7.434, 14.361], [1.425, 1.439, 11.227], [8.873, 7.211, 5.388], [7.969, 4.474, 8.382], [9.904, 9.843, 5.376], [2.728, 4.519, 6.589], [9.199, 1.594, 14.332], [0.227, 0.651, 5.917], [0.451, 7.987, 6.757], [4.494, 1.259, 5.453], [8.133, 6.36, 12.735], [9.313, 9.85, 9.748], [8.098, 4.267, 9.989], [3.148, 8.463, 9.228], [1.204, 1.696, 9.644], [7.427, 7.92, 9.709], [8.563, 2.838, 5.994], [2.932, 1.889, 11.492], [8.208, 5.837, 5.964], [7.366, 1.771, 9.842], [2.876, 1.287, 7.541], [7.84, 2.806, 12.257], [8.455, 3.114, 7.608], [5.592, 3.574, 5.86], [0.58, 6.152, 18.516], [9.53, 8.482, 6.203], [0.432, 0.506, 7.532], [6.58, 5.996, 5.917], [1.726, 0.815, 5.254], [2.898, 7.586, 10.596], [4.114, 5.325, 6.851], [0.811, 6.047, 8.543], [7.326, 1.817, 5.578], [8.803, 7.77, 13.066], [5.788, 8.625, 11.76], [4.554, 2.124, 11.414], [5.893, 7.947, 10.226], [1.43, 6.865, 7.291], [7.232, 3.105, 10.759], [1.761, 5.754, 6.14], [0.787, 3.992, 12.227], [0.928, 4.463, 10.658], [8.563, 4.352, 5.308], [5.363, 6.445, 10.451], [5.712, 1.647, 7.692], [4.759, 8.643, 9.278], [5.797, 2.002, 6.121], [9.66, 8.46, 11.904], [2.737, 7.598, 7.922], [9.898, 2.016, 5.613], [8.533, 3.128, 22.848], [10.007, 10.127, 24.232], [0.879, 3.14, 19.908], [10.008, 3.127, 24.232], [2.169, 8.377, 23.129], [5.565, 5.956, 20.032], [0.802, 4.875, 24.6], [3.282, 6.627, 22.845], [5.325, 0.654, 19.016], [6.003, 6.629, 22.651], [8.861, 1.378, 24.661], [3.61, 4.877, 24.659], [8.531, 6.63, 22.849], [2.101, 4.278, 13.219], [2.903, 3.133, 20.323], [0.492, 6.704, 20.492], [0.802, 8.378, 24.603], [4.238, 9.118, 20.45], [6.002, 10.127, 22.652], [3.156, 0.133, 19.259], [9.541, 4.103, 18.233], [7.789, 7.949, 19.243], [0.756, 3.126, 22.644], [6.05, 1.377, 24.608], [3.284, 3.127, 22.844], [8.862, 8.379, 24.661], [4.756, 3.126, 24.235], [1.018, 0.176, 19.086], [7.42, 1.378, 23.136], [3.609, 1.378, 24.658], [6.923, 3.459, 18.581], [2.839, 1.258, 21.001], [7.421, 4.878, 23.135], [7.173, 1.263, 20.795], [3.871, 6.914, 20.594], [9.842, 10.475, 20.206], [0.753, 10.126, 22.646], [2.62, 5.194, 20.867], [0.754, 6.628, 22.646], [8.863, 4.88, 24.66], [7.2, 1.423, 18.659], [7.418, 8.379, 23.138], [2.172, 4.876, 23.129], [7.038, 8.368, 21.013], [9.043, 5.55, 14.39], [0.74, 2.217, 18.178], [7.21, 5.846, 15.311], [4.753, 10.127, 24.236], [9.669, 8.242, 20.131], [7.522, 8.765, 13.519], [10.068, 5.109, 21.04], [6.001, 10.043, 20.62], [2.17, 1.378, 23.129], [10.007, 6.628, 24.232], [8.012, 6.326, 18.251], [6.051, 4.877, 24.605], [5.258, 9.6, 14.004], [4.754, 6.626, 24.235], [6.006, 3.126, 22.651], [9.511, 3.25, 20.802], [4.06, 5.086, 14.672], [9.926, 5.592, 16.334], [3.609, 8.377, 24.657], [2.062, 7.922, 20.923], [0.802, 1.378, 24.6], [7.964, 9.973, 19.046], [10.302, 1.866, 16.406], [7.619, 4.386, 20.957], [7.601, 4.811, 17.15], [3.281, 10.128, 22.845], [8.53, 10.128, 22.848], [6.05, 8.377, 24.61], [8.942, 2.089, 15.79], [9.295, 1.701, 19.086], [5.377, 0.712, 13.958], [3.684, 7.071, 18.579], [8.726, 0.369, 12.076], [6.029, 8.448, 13.286], [5.395, 6.063, 15.512], [7.853, 1.415, 16.632], [4.649, 7.542, 16.265], [3.652, 9.358, 17.685], [5.633, 3.314, 10.904], [9.849, 1.369, 21.494], [5.517, 7.162, 13.843], [4.595, 1.296, 15.026], [5.604, 5.054, 16.945], [6.168, 4.337, 20.02], [4.809, 3.317, 20.153], [10.128, 4.602, 13.083], [4.376, 3.358, 12.878], [4.484, 8.069, 17.722], [8.494, 3.56, 15.589], [10.636, 5.024, 17.582], [2.784, 2.018, 18.519], [5.108, 0.979, 12.47], [5.898, 8.325, 18.315], [3.752, 5.804, 12.354], [3.62, 4.576, 13.294]]}, "run_times": ["melt and quench of 2 cells with the learned potential PET-MAD, 64 runs (171 atoms): 2,592 to 8,457 s each on 4 vCPUs (AMD EPYC, Intel Xeon).", "r²SCAN relaxation, 127 runs (171 atoms): 116 to 1,870 s each on 16 vCPUs (AMD EPYC, Intel Xeon).", "HSE06 single point, 4 runs (171 atoms): 499 to 594 s each on 16 vCPUs (AMD EPYC)."]}